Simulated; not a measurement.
{"formula": "Mg2MnTi3S8", "space_group": "R-3m", "property": "band gap", "method": {"name": "HSE06, without phonons or spin–orbit coupling", "program": "The DFT code, with its own PAW data", "known_error": "In our tests on 44 magnetic insulators of 3d metals, HSE06 missed the measured gap, mostly an edge of absorption, by 0.7 eV on average, and was usually too wide."}, "notes": ["HSE06 can hold up moments and open a false gap in a compound that is really a metal, as many with one d electron or a mixed valence are.", "The remaining notes are on the crystal's structure and ground state.", "Without a U, r²SCAN can turn an insulating sulfide or selenide with moments into a metal, as r²SCAN did GaV₄S₈ in our tests, though most such metals had no gap in HSE06 either.", "r²SCAN can give a metal moments that are too large, or that the real one lacks, and can choose the wrong order."], "caution": "The crystal's structure or ground state is in some doubt; see the notes after the results.", "structure": {"cell": {"a": 7.261, "c": 18.287}, "sites": [["Mg", "6c", 0, 0, 0.3757], ["Mn", "3a", 0, 0, 0], ["Ti", "9d", 0.5, 0, 0.5], ["S", "6c", 0, 0, 0.2418], ["S", "18h", 0.1546, 0.8454, 0.0894]], "relaxed_in": "r²SCAN", "starting_structure": "a calculated one from the Alexandria database"}, "values": {"band_gap_eV": 0.82, "gap_type": null, "least_direct_gap_eV": null}, "ground_state": {"method": "r²SCAN", "program": "dft", "energy_above_hull_meV_per_atom": 67, "band_gap_eV": 0.0, "magnetic_order": "ferromagnetic", "kind_of_order_is_decided_in_this_method": false}, "notes_on_the_results": {"notes": ["By itself the majority spin has a gap of 0.83 eV, and the minority spin one of 1.83.", "The band edges were sought over the whole zone, but the least direct gap wasn't.", "HSE06's state is the lowest that the DFT code found in a search among other orbitals, spin states and valences, in the ground state's cell and magnetic order.", "It lies 21 meV per atom below the state that HSE06 reaches without a search, which has no gap.", "Atoms of Ti whose moments are alike in size in r²SCAN, at about 0.61 μB, have from 0.17 to 0.84 μB in it.", "Its electrons have less symmetry than the structure, which wasn't relaxed in that state.", "A distortion would probably widen the gap.", "The search can miss a lower state, and doesn't try orders of the charges or orbitals that need a larger cell.", "The gap is from a k-mesh of 64 points, and changes by under 1% on one of 216.", "The structure was relaxed as a metal's, since r²SCAN leaves it no gap.", "The remaining notes are on the crystal's structure and ground state.", "The magnetic order is undecided, since the lowest states are too close to rank with confidence."]}, "run_times": {"this_property": ["HSE06 single point (14 atoms, 4×4×4 k-mesh, spin-polarised): 64 s on 16 vCPUs (Intel Xeon).", "HSE06 search for a lower state of the electrons (14 atoms, 4×4×4 k-mesh, spin-polarised): 6.0 min on 16 vCPUs (Intel Xeon).", "HSE06 single point with a search for the band edges (14 atoms, 4×4×4 k-mesh, spin-polarised): 24 s on 16 vCPUs (Intel Xeon).", "HSE06 single point with a search for the band edges, on a denser k-mesh (14 atoms, 6×6×6 k-mesh, spin-polarised): 62 s on 16 vCPUs (Intel Xeon).", "Together these used 2.3 vCPU-hours."]}}